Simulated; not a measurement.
{"formula": "In3GaP4", "space_group": "P-43m", "property": "point defect", "of": {"defect": "interstitial H"}, "method": {"name": "r²SCAN supercell at one k-point, searched from several starting structures in PBEsol, corrected for its size, and set against HSE06's band edges", "program": "VASP 6.6.1, with our DFT code for the band edges and the permittivity, and pydefect 0.10.1 for the correction", "known_error": "Hydrogen's levels were 0.07 eV from measured ones on average in eight semiconductors; formation energies were 0.5 eV off for Schottky and Frenkel pairs, nearly all in halides, and a like calculation of neutral oxygen vacancies was 0.8 eV off."}, "notes": ["Charges from +1 to −1 were calculated, in a supercell of 48 atoms whose images lie 10.0 Å apart. There, at one mean-value k-point, away from Γ, VASP relaxed eleven defect structures with PBEsol, and then, with r²SCAN, the best at each charge that the defect held. A relaxation stops, often at its first step in the second functional, once it is predicted to gain under 4 meV more in the first or 8 meV in the second, and that gain is counted. One that runs out of steps may have up to 50 meV left. The size correction (after Kumagai and Oba) uses a static permittivity of 12.5.", "H₂ is taken as no richer than at 1000 K and 1 bar, and all else is at 0 K.", "Only its likeliest places were calculated, so a lower one may have been missed. Only the nearest neighbours are listed, so longer bonds may be left out.", "The remaining notes are on the crystal's structure and ground state.", "The gap in r²SCAN is typically 20 to 30% too narrow, by our tests."], "caution": "Some of these results are doubtful; see the notes after them.", "structure": {"cell": {"a": 5.792}, "sites": [["In", "3c", 0, 0.5, 0.5], ["Ga", "1a", 0, 0, 0], ["P", "4e", 0.2388, 0.2388, 0.2388]], "relaxed_in": "r²SCAN", "starting_structure": "a calculated one from the Alexandria database"}, "values": {"host_band_gap_eV": 1.57, "stable_charges": [1, -1], "transition_levels": [{"charges": "+1/-1", "above_valence_band_eV": 1.26, "below_conduction_band_eV": 0.31}], "formation_energy_with_fermi_level_at_valence_band_top_eV": {"+1": 0.85, "-1": 3.38}, "formation_energy_with_fermi_level_in_mid_gap_eV": 1.64, "growth_for_these_energies": {"favours_the_defect": "most", "chemical_potentials_from_elements_at_0_K_eV": {"H": -0.71}, "in_equilibrium_with": ["H₂ gas at 1000 K and 1 bar"]}}, "ground_state": {"method": "r²SCAN", "program": "our DFT code", "energy_above_hull_meV_per_atom": 19, "magnetic_order": "none"}, "notes_on_the_results": {"notes": ["Aligned by the mean electrostatic potential, HSE06's valence-band top lies 0.24 eV below r²SCAN's, and its conduction-band bottom 0.11 eV above r²SCAN's, whose gap is 1.22 eV with the supercell's settings. Unless it is said below, a deep level stays put while those edges move, so its depth changes by that edge's shift.", "The level (+1/−1) takes more than one electron at once (negative U), and there the charge 0 lies 0.19 eV higher with its electron self-trapped (and its self-interaction taken out).", "At a charge of +1, it has 1 P at 1.41 Å. At a charge of −1, it has 1 Ga at 1.67 Å.", "These further numbers aren't settled. The distortion that traps the electron costs 0.41 eV, so that its light would peak at 1.05 eV.", "With the Fermi level at the valence-band top, the formation energy is 2.31 eV at a charge of 0. By these runs that charge is never stable."]}, "run_times": {"this_property": ["Our DFT code, r²SCAN single point (8 atoms, 54 k-points): 4 s on 4 vCPUs (Intel Xeon 6975P-C).", "Our DFT code, HSE06 single point with band energies (8 atoms, 5×5×5 k-mesh, bands at 2 k-points): 37 s on 16 vCPUs (AMD EPYC).", "Our DFT code, r²SCAN single point with band energies (8 atoms, 5×5×5 k-mesh, bands at 4 k-points): 7 s on 4 vCPUs (AMD EPYC).", "Our DFT code, r²SCAN DFPT Γ-point phonons, permittivity and Born charges with their ground state (8 atoms, 108 k-points, 500-point k-mesh for the density and further k-points of its own for the field's response): 28 s on 16 vCPUs (AMD EPYC).", "pydefect, finite-size charge corrections, 15 runs: 2 to 3 s each on 4 vCPUs (AMD EPYC), summing to 31 s.", "Its runs, timed or not, include those on the perfect crystal, and any on an element, but not those behind its hull of competing phases."]}}